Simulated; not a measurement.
{"formula": "CoPdSn4", "space_group": "P4/mmm", "property": "Mössbauer parameters", "of": {"nucleus": "119Sn"}, "method": {"name": "r²SCAN", "program": "dft", "known_error": "In our tests its isomer shifts missed 27 measured ones by 0.12 mm/s on average, and its splittings were typically a quarter off, and too large for tin(II)."}, "notes": ["The parameters are for atoms at rest. Velocities are for the γ ray of 23.87 keV. The splitting has the sign of eQVzz, for the excited level's tabulated quadrupole moment Q of −132 mb (Stone, IAEA, INDC(NDS)-0833, 2021).", "The hyperfine field rests on the calculated magnetic order, leaves out its orbital and dipolar parts, and isn't given as a value. At Sb in Pd₂MnSb it was 15% too large (Phys. Rev. C 13, OSTI 7362589).", "The isomer shift is against CaSnO₃ or SnO₂, from the density at the nucleus by a straight line that is fitted to the measured shifts of 27 sites. How well it ranks similar crystals hasn't been tested.", "Spin–orbit coupling is left out, which can move the gradients at and beside Sn. In our tests it moved some heavy elements' by next to nothing, and Bi's in Bi₂Se₃ by over half.", "The gradients are those of the magnetic state, whose order, uneven filling of the orbitals or slight distortion can give a site a gradient or an asymmetry that the structure's symmetry forbids.", "Where the asymmetry is near 1, the signs and Vzz's axis say little.", "The remaining notes are on the crystal's structure and ground state.", "r²SCAN puts the magnetic metals Cr, Fe and Co too low in energy beside many of their compounds, so one that has been made can seem unstable, most of all where that element is among its competing phases. r²SCAN puts grey tin, the reference for Sn, about 0.1 eV per atom too far below white tin, the metal (against the real difference in Mehl et al., arXiv:2010.07168). So a metal's formation energy can be about 0.1 eV too high for each Sn atom, as our fit to measured intermetallics also finds, with a wide scatter. That changes its energy above the hull only where elemental Sn is a competing phase."], "caution": "The crystal's structure or ground state is in some doubt; see the notes after the results.", "structure": {"cell": {"a": 4.434, "c": 6.388}, "sites": [["Co", "1a", 0, 0, 0], ["Pd", "1d", 0.5, 0.5, 0.5], ["Sn", "4i", 0, 0.5, 0.2378]], "relaxed_in": "r²SCAN", "starting_structure": "a calculated one from the Alexandria database"}, "values": {"sites": {"Sn": {"isomer_shift_mm_per_s": 1.93, "quadrupole_splitting_mm_per_s": 0.59, "Vzz_1e21_V_per_m2": -6.24, "asymmetry": 0.96, "Vzz_axis": "at right angles to c", "contact_hyperfine_field_T": null}}}, "ground_state": {"method": "r²SCAN", "program": "dft", "energy_above_hull_meV_per_atom": 29, "magnetic_order": "antiferromagnetic", "kind_of_order_is_decided_in_this_method": false}, "notes_on_the_results": {"notes": ["At Sn the calculation gives a contact hyperfine field of zero.", "By Löwdin's projections, Sn's valence shell holds 1.42 s and 2.61 p electrons, of which the p orbital along the axis of Vzz holds 0.91 electrons, and the two across it 0.85 each on average. These counts move charge from anions to cations, so they compare only between sites with like neighbours, and to about 0.03 electron. In our tests an imbalance of under 0.2 electron followed the gradient poorly. In a few test crystals an s electron was worth about +3.6 mm/s of shift, and a p electron −0.4.", "The remaining notes are on the crystal's structure and ground state.", "The magnetic order is undecided, since the lowest states are too close to rank with confidence. Only some starts reach its moments, and DFT often gives such a metal moments that the real one lacks, so this one's may not be real."]}, "run_times": {"this_property": ["r²SCAN single point with electric field gradients, 2 runs (12 atoms, spin-polarised): 22 s (392 k-points) and 37 s (800 k-points) on 16 vCPUs (AMD EPYC).", "r²SCAN single point (12 atoms, 400 k-points, spin-polarised): 30 s on 16 vCPUs (AMD EPYC).", "Together these used 24 vCPU-minutes."]}}